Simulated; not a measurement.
{"formula": "Sr2Pt3AlGe4", "space_group": "P-4m2", "property": "plasma frequency and Fermi velocity", "method": {"name": "r²SCAN", "program": "The DFT code and BoltzTraP2 26.3.1", "known_error": "In our tests on 28 metals, its plasma frequencies missed the measured ones by 13% in the median and were mostly too high, most of all in the magnets Fe and FeSn, at 1.7 and 2.6 times the measured."}, "notes": ["BoltzTraP2 interpolated the bands from 660 irreducible k-points. The sums over the Fermi surface are at 300 K, without spin–orbit coupling. The plasma frequency is Drude's, unscreened. All electrons are taken to have one mean free path λ, which isn't calculated. Correlations that make electrons heavier are left out."], "structure": {"cell": {"a": 4.326, "c": 10.573}, "sites": [["Sr", "2g", 0, 0.5, 0.2541], ["Pt", "1a", 0, 0, 0], ["Pt", "2g", 0, 0.5, 0.6211], ["Al", "1b", 0.5, 0.5, 0], ["Ge", "1c", 0.5, 0.5, 0.5], ["Ge", "1d", 0, 0, 0.5], ["Ge", "2g", 0, 0.5, 0.8605]], "relaxed_in": "r²SCAN", "starting_structure": "a calculated one from the Alexandria database"}, "values": {"plasma_frequency_eV": 4.83, "rms_fermi_velocity_1e5_m_per_s": 7.12, "resistivity_times_mean_free_path_1e-16_ohm_m2": 15.4, "lowest_plasma_frequency_eV": 3.44, "highest_plasma_frequency_eV": 5.39, "resistivity_times_mean_free_path_along_best_axis_1e-16_ohm_m2": 12.6, "resistivity_times_mean_free_path_along_worst_axis_1e-16_ohm_m2": 27.9}, "ground_state": {"method": "r²SCAN", "program": "dft", "energy_above_hull_meV_per_atom": 75, "magnetic_order": "none"}, "notes_on_the_results": {"notes": ["The plasma frequency is 5.39 eV in the ab plane and 3.44 along c, with a root mean square of 4.83. On their own k-mesh, these sums have 0.35 states per eV and atom at the Fermi level.", "The resistivity times λ is 12.6 × 10⁻¹⁶ Ω m² in the ab plane and 27.9 along c, with a harmonic mean of 15.4."]}, "run_times": {"this_property": ["r²SCAN single point with band energies (10 atoms, 256 k-points, bands at 50 k-points): 26 s on 4 vCPUs (Intel Xeon).", "r²SCAN single point with band energies, 6 runs (10 atoms, 256 k-points): from 12 s (bands at 115 k-points) to 44 s (bands at 320 k-points) on 16 vCPUs, summing to 2.5 min.", "BoltzTraP2, band interpolation and Boltzmann transport, 4 runs (10 atoms, 6 bands): from 5 s (50 irreducible k-points) to 8 s (660 irreducible k-points) on 4 vCPUs (AMD EPYC), summing to 23 s.", "Together these used 43 vCPU-minutes."]}}